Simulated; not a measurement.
{"formula": "Ni2Pd8Cu", "space_group": "C2/m", "property": "magnetocrystalline anisotropy and orbital moments", "method": {"name": "r²SCAN with spin–orbit coupling, in the projected form, by second variation, summed by tetrahedra", "program": "dft", "known_error": "On 20 ferromagnetic metals in our tests, given their measured structures and orders, it had the measured easy direction for 16 and the anisotropy constant within a factor of two for 10, but another order can reverse its sign. r²SCAN has no unique form for spins that can tilt. On 60 random magnets with small cells, in the DFT code but with smearing, older PAW data and coarser k-meshes, the spin–orbit part in its multicollinear form, which we trust less, differed from the projected form's by a median of 21%, and had the other sign for 6. In the projected form, second variation came within 10% of self-consistent runs for 56 of the 58 of those that had both."}, "notes": ["The anisotropy field is 2K/M, the magnetic hardness is √(K/μ₀M²), and the bound on the energy product is for a coercivity as large as that field.", "The anisotropy is for 0 K, and includes the dipolar energy. We haven't tested the orbital moments against measurements.", "An element's sites are numbered as they come in the structure.", "The remaining notes are on the crystal's structure and ground state.", "r²SCAN can give a metal moments that are too large, or that the real one lacks, and can choose the wrong order."], "structure": {"cell": {"a": 13.719, "b": 3.865, "c": 6.075, "beta": 106.4}, "sites": [["Ni", "4i", 0.2729, 0, 0.3611], ["Pd", "4i", 0.0968, 0, 0.4594], ["Pd", "4i", 0.181, 0, 0.9197], ["Pd", "4i", 0.3575, 0, 0.8016], ["Pd", "4i", 0.4543, 0, 0.2674], ["Cu", "2a", 0, 0, 0]], "relaxed_in": "r²SCAN", "starting_structure": "a calculated one from the Alexandria database"}, "values": {"anisotropy_constant_MJ_per_m3": 0.38, "anisotropy_energy_meV_per_magnetic_atom": 0.18, "easy_axis": "[0.16 0 1]", "hard_axis": "[1 0 −0.20]", "direction_is_clear_of_the_k_point_error": true, "anisotropy_field_T": 2.8, "magnetic_hardness_parameter": 2.02, "bound_on_the_energy_product_kJ_per_m3": 23, "spin_magnetisation_T": 0.34, "orbital_moments_μB": {"spins along [0.16 0 1]": {"Ni": 0.079, "Pd1": 0.03, "Pd2": 0.034, "Pd3": 0.026, "Pd4": 0.034, "Cu": 0.004}, "spins along b": {"Ni": 0.072, "Pd1": 0.03, "Pd2": 0.032, "Pd3": 0.029, "Pd4": 0.03, "Cu": 0.003}}}, "ground_state": {"method": "r²SCAN", "program": "dft", "energy_above_hull_meV_per_atom": 20, "magnetic_order": "ferromagnetic"}, "notes_on_the_results": {"notes": ["Spin–orbit coupling is added to the collinear state by second variation. In r²SCAN the spin moments within atomic spheres are Ni 1.22, Pd1 0.28, Pd2 0.30, Pd3 0.31, Pd4 0.26, Cu 0.05 μB. The magnetic atoms are taken to be those of Ni.", "The easiest direction is [0.16 0 1]. Spins along b cost 0.183 meV per magnetic atom more, and along [1 0 −0.20], the hardest, 0.240. The barrier between the first two is K = 0.380 MJ/m³, to within about 0.106 from the k-points and how they are summed.", "In meV per magnetic atom, the energy along b less that along [0.16 0 1] is made of +0.083 from spin–orbit coupling in second variation with smearing, +0.102 from removing the smearing and −0.002 from the dipolar fields between the atoms (without a sample's shape). Half the change in each element's spin–orbit energy is Ni +0.036, Pd +0.030, Cu +0.004. That splits what two elements cause together equally between them, and would add up to the first part if second order were exact. The shares leave out what removing the smearing adds, so they are at best a rough guide to which element causes the anisotropy.", "Orbital moments are means over a site's atoms, projected on orthogonalised (Löwdin) atomic orbitals, in second variation, and positive where parallel to the atom's spin.", "The dipolar part is summed over the spin density of the run without spin–orbit coupling. It leaves out each atom's field on itself, taking an atom to be all the points that lie nearest to it.", "In its projected form, r²SCAN sees the spin density only along the direction that is being tested, so a tilt of the spins away from that direction has no exchange field.", "The finest k-mesh has 7,290 points. The directions' energies are summed on it by tetrahedra, which have no smearing but converge more slowly with the k-mesh. The density, the spin and orbital moments and the elements' shares have a Gaussian smearing of 0.1 eV. The PAW data and the cutoff, of 528 eV, are the defaults of the DFT code."]}, "run_times": {"this_property": ["r²SCAN single point (11 atoms, 270 k-points, spin-polarised): 1.8 min on 8 vCPUs (Intel Xeon).", "NumPy and SciPy, dipolar sum over the spin density: 12 s on 8 vCPUs (Intel Xeon).", "r²SCAN single point with force-theorem magnetic anisotropy, continued from the converged state, 2 runs (11 atoms, 270 k-points, spin-polarised): 12 min (2,160-point k-mesh for the non-self-consistent bands) and 24 min (7,290-point k-mesh for the non-self-consistent bands) on 8 vCPUs (Intel Xeon).", "Together these used 5.1 vCPU-hours."]}}